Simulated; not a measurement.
{"series": "Gd on As's site in different crystals", "what_changes": "the host, in order of its band gap", "about": "These values are gathered from the members' own records, and the series may have further members that aren't given here. A pair of members is compared in the methods that have both. The methods disagree on it if two put it in opposite orders, each by more than any stated margin, and it's otherwise too close to tell if one is within that margin. Signs are counted likewise. A percentage is null where the mean size is within the margin. Agreement between methods doesn't show that they're right.", "quantities": [{"quantity": "formation energy from the elements at 0 K, with the Fermi level in mid-gap, in eV", "methods_and_checks": ["The guest comes from its element at 0 K, and any atom that it replaces returns to its own, so no compound limits their chemical potentials. The Fermi level is in the middle of HSE06's gap, and each method has its own lowest charge there. The elements have r²SCAN's structures and magnetic orders in each method, but for weak moments and moves worth under 0.05 eV, and any change that r²SCAN found in a larger supercell is added in each. Unless it's noted otherwise, the r²SCAN and rev-vdW-DF2 values are VASP's, shifted by our DFT code's difference from it on single points in r²SCAN. The HSE06 value comes from the same code and supercells as its levels, with no dispersion forces. The rev-vdW-DF2 value comes from single points in VASP on r²SCAN's structures and spins, at each charge within 0.5 eV of the lowest in r²SCAN. HSE06's and rev-vdW-DF2's formation energies haven't been checked against measurements."], "members": [{"member": "As2Te3 (C2/m)", "note": "The 4f electrons of Gd are held in the core, in the metal too, which may move all these values alike by some tenths of an eV. Its 4f electrons are held in the core.", "r²SCAN+rVV10": -3.63, "HSE06": -3.7, "rev-vdW-DF2": -3.09}, {"member": "As2Se3 (C2/m)", "note": "The 4f electrons of Gd are held in the core, in the metal too, which may move all these values alike by some tenths of an eV. Its 4f electrons are held in the core.", "r²SCAN+rVV10": -4.65, "rev-vdW-DF2": -3.93}, {"member": "As2Se3 (P2_1/c)", "note": "The 4f electrons of Gd are held in the core, in the metal too, which may move all these values alike by some tenths of an eV. Its 4f electrons are held in the core.", "r²SCAN+rVV10": -3.98, "rev-vdW-DF2": -3.54}], "agreement": {"margin": 0.1, "all methods": {"on_each_member's_sign": {"agree": 3, "disagree": 0}, "on_each_pair's_order": {"agree": 3, "disagree": 0}}, "rev-vdW-DF2 against r²SCAN+rVV10": {"on_each_member's_sign": {"agree": 3, "disagree": 0}, "on_each_pair's_order": {"agree": 3, "disagree": 0}, "mean_difference": 0.567, "mean_absolute_difference_as_percent_of_the_mean_size": 13.9, "mean_absolute_difference_in_changes_between_members_as_percent_of_their_mean_size": 27.5}}}]}